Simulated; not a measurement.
{"material": "amorphous Nb₄₇Bi₂₄La₁₅Zn₁₄ oxide", "nominal_atomic_percent": {"Bi": 8.28, "La": 5.17, "Nb": 16.21, "O": 65.52, "Zn": 4.83}, "how_its_cells_were_made": "The learned potential PET-MAD-S 1.6 cooled 6 melts of about 101 atoms (starting temperature 3400 to 4100 K) at 74 to 91 K/ps, with its pressure corrected to DFT's, to 45% of their starting temperature, and then to 300 K in a few ps. VASP, in r²SCAN+rVV10 without spin, then relaxed each glass's atoms and volume at 0 K. Springs kept the hot anions from pairing. So fast a quench leaves more disorder than a real glass has, and the composition may really crystallise or unmix.", "cell": "Number 3 of 6. One cell's values scatter about the glass's.", "atoms_in_the_cell": {"Bi": 8, "La": 6, "Nb": 16, "O": 66, "Zn": 5}, "structure": {"method": "A learned potential's quench, last relaxed in r²SCAN+rVV10 by our DFT code.", "cubic_cell_side_angstrom": 11.327, "positions_angstrom": {"Bi": [[8.38, 6.08, 6.15], [0.72, 6.79, 0.48], [0.76, 6.11, 7.16], [3.22, 5.23, 2.99], [1.73, 0.07, 5.99], [6.59, 7.32, 0.16], [6.66, 3.57, 9.32], [7.66, 0.02, 11.1]], "La": [[1.31, 1.22, 2.55], [7.51, 2.37, 5.84], [1.08, 9.49, 9.25], [5.52, 11.1, 7.79], [5.34, 10.85, 3.78], [10.92, 2.31, 10.54]], "Nb": [[10.67, 9.95, 1.35], [9.79, 5.35, 9.4], [4.26, 11.01, 0.13], [3.38, 8.23, 5.72], [3.96, 8.39, 1.92], [3.14, 3.42, 0.28], [9.12, 3.29, 2.64], [5.96, 2.36, 1.52], [8.86, 8.11, 9.02], [3.94, 2.26, 4.66], [9.72, 0.16, 7.8], [3.81, 7.46, 8.99], [11.14, 4.7, 4.24], [5.04, 5.35, 6.23], [2.92, 2.74, 8.11], [8.56, 9.42, 5.61]], "O": [[1.1, 5.78, 3.25], [11.17, 3.14, 3.16], [2.12, 7.33, 9.93], [10.39, 4.75, 7.63], [9.5, 2.47, 1.07], [6.73, 1.94, 8.09], [2.81, 3.08, 3.22], [8.88, 10.04, 1.16], [0.36, 0.09, 7.84], [0.83, 4.1, 5.66], [8.81, 7.88, 4.56], [9.3, 4.23, 4.91], [4.08, 1.55, 0.69], [5.32, 1.22, 5.7], [4.79, 3.86, 1.26], [10.77, 7.16, 8.5], [11.22, 4.76, 10.43], [9.66, 5.19, 2.58], [6.38, 6.36, 5.11], [3.91, 4.28, 7.38], [5.64, 11.2, 10.17], [8.1, 8.3, 7.14], [8.15, 6.26, 8.51], [1.1, 2.81, 8.4], [1.96, 8.81, 4.69], [2.47, 5.05, 0.85], [6.27, 0.34, 1.47], [0.47, 1.25, 4.94], [3.52, 6.38, 5.14], [9.64, 1.81, 6.79], [11.31, 0.18, 0.49], [7.98, 10.94, 7.14], [2.26, 7.76, 1.75], [4.48, 9.72, 6.02], [8.78, 3.77, 9.67], [4.72, 4.05, 4.82], [7.47, 7.66, 2.11], [2.27, 8.17, 7.31], [3.68, 10.36, 1.94], [3.09, 0.58, 4.12], [5.11, 9.0, 0.44], [2.69, 10.74, 10.67], [4.98, 6.76, 1.77], [1.57, 2.45, 0.49], [9.35, 6.92, 10.57], [9.39, 0.87, 9.45], [7.44, 10.39, 4.56], [2.73, 2.16, 6.2], [4.65, 6.98, 7.25], [3.57, 1.08, 8.41], [4.22, 9.2, 8.99], [4.93, 6.54, 10.07], [6.69, 4.51, 6.84], [5.32, 1.88, 3.29], [3.57, 3.52, 9.83], [10.85, 8.03, 2.3], [8.81, 1.76, 3.84], [0.19, 8.86, 11.25], [6.8, 2.31, 11.11], [7.57, 8.98, 10.05], [11.16, 10.7, 3.03], [9.96, 9.64, 8.71], [10.16, 10.36, 5.76], [11.05, 6.59, 5.37], [7.24, 3.51, 2.37], [4.62, 8.48, 3.71]], "Zn": [[11.12, 2.98, 6.84], [9.18, 7.12, 2.68], [6.26, 7.18, 3.45], [10.12, 0.47, 4.35], [0.58, 7.74, 3.89]]}}, "density": {"method": "The volume that VASP's r²SCAN+rVV10 gave after the learned potential's quench.", "known_error": "It was 4% from the measured density (root mean square) in 45 oxide glasses and dense films.", "g_per_cm3": 6.14}, "thermal_conductivity": {"method": "Calculated by the harmonic theory of Allen and Feldman, in r²SCAN+rVV10 without spin, by our plane-wave PAW DFT code. That relaxed the cell's atoms again at its volume, to 0.003 eV/Å, and found its force constants by perturbation theory, at 500 eV and Γ. They were interpolated to 4×4×4 wavevectors, with the long-ranged forces of the Born charges. A mode's diffusivity sums its couplings to the others by the heat flux, and we gave that sum's delta function a Gaussian's standard deviation of 0.93 meV, which is four spacings of the lower half of the modes. The modes have Bose–Einstein statistics, and the structure is frozen at every temperature. Anharmonicity, the long free paths of sound waves, any electrons' heat and a film's interfaces are left out.", "known_error": "It usually reads low, and it failed its check on films. For about 55 bulk oxide glasses at room temperature, it gave a median 0.8 of the measured value, and 0.65 to 1.1 for eight in ten. About a quarter of those were measured as diffusivities, which we multiplied by our own heat capacities. For 19 oxide and nitride films the median was 0.8 too, but that range was 0.5 to 1.6, and it predicted the changes between one laboratory's films no better than assuming none. In–Zn and In–Ga–Zn oxides read 0.45 to 0.75, and no oxide of Hf or Zr could be checked. Other temperatures are nearly unchecked, and the cold values can be much lower still, as Si₃N₄'s was at 100 K.", "at_300_k_w_per_m_k": 0.705, "along_x_y_and_z_at_300_k_w_per_m_k": [0.648, 0.714, 0.753], "by_temperature_w_per_m_k": {"100 K": 0.379, "150 K": 0.504, "200 K": 0.594, "250 K": 0.658, "300 K": 0.705, "400 K": 0.764, "500 K": 0.797, "600 K": 0.817}}, "dielectric_response": {"method": "Perturbation theory in r²SCAN+rVV10 by our DFT code, on a shifted 2×2×2 mesh, with the ions' part from the harmonic modes at Γ. One soft mode can dominate that part in a cell.", "known_error": "These weren't themselves checked against measurements. In 356 oxide cells both constants were a median 2% above those of a method in VASP, whose static constant erred by about 25% against measured oxides. That one was 1.6 to 1.8 times too high for five of nine films with much La or Zr, and only 0.4 to 0.6 of the four highest measured constants, those of Nb₂O₅, SrTa₂O₆, LaLuO₃ and a bismuth borate.", "electronic_dielectric_constant": 4.77, "static_dielectric_constant": 31.8, "mean_born_charges_e": {"Bi": 4.43, "La": 4.59, "Nb": 5.82, "O": -2.54, "Zn": 2.31}}, "run_times": ["r²SCAN+rVV10 relaxation, perturbation theory with a field and Allen–Feldman sums in our DFT code (101 atoms): 784 s on 16 vCPUs (AMD EPYC)."]}